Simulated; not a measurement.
{"formula": "PbWO4", "space_group": "I4_1/a", "property": "relaxed structure and ground state", "method": {"name": "BLYP", "program": "dft", "in_general": "The crystal is relaxed with density functional theory in a plane-wave PAW code, using BLYP, a GGA functional, with spin. DFT starts from a learned potential's guess (PET-MAD or PET-OMat) where that lies near the starting structure, and from the starting structure too where the guess goes far. A few collinear magnetic orders are tried wherever a moment survives, and the relaxation keeps the starting symmetry unless such an order lowers it. All this is at 0 K, for perfectly ordered crystals, without zero-point energy, spin–orbit coupling, a Hubbard U or long-range dispersion forces.", "caveats": ["Spin–orbit coupling, which is left out, may narrow this gap. In our tests on 186 insulators with lead, pooled over methods from PBE and r²SCAN to hybrids and G₀W₀, it took 0.3 eV off the gap in the median, and up to 1.4."]}, "values": {"volume_Å3_per_atom": 16.34, "density_g_per_cm3": 7.71, "formation_energy_eV_per_atom": -2.105, "band_gap_eV": 3.5, "least_direct_gap_eV": 3.56, "magnetic_order": "none"}, "structure": {"origin_choice": 2, "cell": {"a": 5.607, "c": 12.478}, "sites": [["Pb", "4a", 0, 0.25, 0.125], ["W", "4b", 0, 0.25, 0.625], ["O", "16f", 0.1346, 0.0169, 0.705]], "relaxed_in": "BLYP", "starting_structure": "a measured one from the Crystallography Open Database", "before_relaxation": {"space_group": "I4_1/a", "origin_choice": 2, "cell": {"a": 5.432, "c": 12.048}, "sites": [["Pb", "4a", 0, 0.25, 0.125], ["W", "4b", 0, 0.25, 0.625], ["O", "16f", 0.1416, 0.0158, 0.7092]]}}, "measured": ["Measured at 290 K: a = 5.432 Å and c = 12.048 Å (Chipaux et al., Journal of Alloys and Compounds, 2001; COD 9009813). The relaxed volume is 10.3% larger. In the measured cell, the relaxed fractional coordinates put every atom within 0.07 Å of its measured place."], "notes_on_the_results": {"notes": ["Relaxed PbWO₄: space group I4_1/a, 12 atoms in the primitive cell, 16.34 Å³ per atom, 7.71 g/cm³", "Neighbours: Pb has 8 O (4 at 2.70 and 4 at 2.73 Å) [PbO₈ triangular dodecahedron]. W has 4 O at 1.81 Å [WO₄ tetrahedron]. O has 1 W at 1.81 Å and 2 Pb at 2.70 and 2.73 Å. The shortest Pb–W distance is 3.96 Å.", "Formation energy: −2.105 eV per atom, from fcc Pb (space group Fm-3m), bcc W (space group Im-3m) and O₂ molecules.", "Magnetism: no moments survive from a start with parallel spins.", "Band gap (BLYP): 3.50 eV, indirect, from a point near k = (0.36, 0.35, 0) to a point near k = (0.47, 0.02, 0). The least direct gap is 3.56 eV, at a point near k = (0.46, 0.02, 0). Spin–orbit coupling, which is left out, may narrow this gap. In our tests on 186 insulators with lead, pooled over methods from PBE and r²SCAN to hybrids and G₀W₀, it took 0.3 eV off the gap in the median, and up to 1.4. Here k is in the reciprocal axes of the conventional cell."]}, "run_times": {"this_calculation": ["BLYP single point (12 atoms, 75 k-points, spin-polarised): 6 s on 4 vCPUs (Intel Xeon).", "BLYP relaxation (12 atoms, 75 k-points, 12 steps): 97 s on 4 vCPUs (Intel Xeon).", "BLYP relaxation (12 atoms, 200 k-points, 2 steps): 7 s on 16 vCPUs (Intel Xeon).", "BLYP single point with band energies, 2 runs (12 atoms, 4×4×4 k-mesh): 5 s (bands at 46 k-points) and 5 s (bands at 21 k-points) on 4 vCPUs.", "Together these used 9.4 vCPU-minutes."]}}